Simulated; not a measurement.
{"formula": "Rb4BiNp3Te8", "space_group": "R-3m", "property": "effective masses", "method": {"name": "r²SCAN+rVV10 without spin–orbit coupling or phonons, as the bare bands' conductivity masses, averaged over each edge's carriers at 300 K", "program": "The DFT code and BoltzTraP2 26.3.1", "known_error": "We have no test on magnets or on f bands, whose masses depend strongly on the functional."}, "notes": ["A carrier's mass is the harmonic mean over directions.", "The distance to the next band is the least at one k-point, among the states within 0.1 eV of the edge.", "The masses are averaged over magnetic domains.", "A density-of-states mass is that of one band with both spins which would hold as many carriers.", "The moments are held in their order, which a real crystal may have lost at 300 K. Another order, even of nearly the same energy, can halve or double a heavy mass.", "The calculated cell is nearly 4 copies of a smaller one. That folds the bands, so the next band can be the same one, brought from another wavevector.", "In reality an actinide's 5f bands are much changed by spin–orbit coupling and by correlation, which are left out, so the figures for any edge that is made of them are only a rough guide.", "The remaining notes are on the crystal's structure and ground state.", "A partly filled 5f shell has several states in r²SCAN, and a calculation can end in one that is up to 0.1 eV per atom above the lowest, with another gap and another ranking of the magnetic orders.", "The ground state's moments on neptunium are the spins alone, without the orbital moments that spin–orbit coupling brings. The real moments on neptunium, and their order, may be quite different, or they may vanish.", "The ground state's two gaps alone don't show whether spin–orbit coupling has inverted the bands.", "With moments on an open 5f shell, the gap in r²SCAN+rVV10 was typically one to two thirds of HSE06's in our tests, both without spin–orbit coupling, which may narrow them.", "With spin–orbit coupling a gap in r²SCAN+rVV10 is usually too narrow, unless the bands are inverted, so it needn't be nearer the real one than the gap without.", "r²SCAN+rVV10 can choose the wrong magnetic order, or give one to a crystal that really has none."], "caution": "Some of these results are doubtful; see the notes after them.", "values": {"electron_mass_mₑ": 0.67, "electron_masses_by_direction_mₑ": {"in the ab plane": 0.57, "along c": 1.0}, "electron_density_of_states_mass_mₑ": 0.96, "effective_density_of_conduction_states_at_300_K_per_cm3": 2.4e+19, "distance_to_the_next_conduction_band_of_its_spin_eV": 0.02, "distance_to_the_conduction_bottom_of_the_other_spin_eV": 0.03, "hole_mass_mₑ": 0.78, "hole_masses_by_direction_mₑ": {"in the ab plane": 0.54, "along c": 8.9}, "hole_density_of_states_mass_mₑ": 1.0, "effective_density_of_valence_states_at_300_K_per_cm3": 2.7e+19, "distance_to_the_next_valence_band_of_its_spin_eV": 0.2, "distance_to_the_valence_top_of_the_other_spin_eV": 0.26}, "structure": {"cell": {"a": 9.214, "c": 25.284}, "sites": [["Rb", "3a", 0, 0, 0], ["Rb", "9e", 0.5, 0, 0], ["Bi", "3b", 0, 0, 0.5], ["Np", "9d", 0.5, 0, 0.5], ["Te", "6c", 0, 0, 0.2353], ["Te", "18h", 0.1668, 0.8332, 0.0979]], "relaxed_in": "r²SCAN+rVV10", "starting_structure": "a calculated one from the Alexandria database"}, "ground_state": {"method": "r²SCAN+rVV10", "program": "dft", "energy_above_hull_meV_per_atom": 3, "magnetic_order": "ferrimagnetic", "kind_of_order_is_decided_in_this_method": false}, "notes_on_the_results": {"notes": ["Spin–orbit coupling, which is left out, takes much of r²SCAN+rVV10's gap, so the real masses may be far from these, and even several times lighter.", "The remaining notes are on the crystal's structure and ground state.", "The magnetic order is undecided, since the states that were compared may fill their orbitals differently."]}, "run_times": {"this_property": ["r²SCAN+rVV10 single point with band energies, 6 runs (16 atoms, 4×4×4 k-mesh, spin-polarised): from 3.6 min (bands at 320 k-points) to 21 min (bands at 258 k-points) on 16 vCPUs, summing to 45 min.", "BoltzTraP2, band interpolation and Boltzmann transport (16 atoms, 22 bands, 537 irreducible k-points): 22 s on 4 vCPUs (Intel Xeon).", "Together these used 12 vCPU-hours."]}}